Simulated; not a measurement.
{"formula": "Ta2NiB2", "space_group": "Immm", "property": "electric field gradients and quadrupole couplings", "method": {"name": "r²SCAN", "program": "our DFT code", "known_error": "In our tests on 74 crystals, 83 quadrupole couplings of various elements lay typically 10% from the measured ones, and within 25% four times in five, though small ones can be far off."}, "notes": ["The gradients are for atoms at rest. Vzz is the tensor's principal value of largest size. A coupling is the size of eQVzz/h, for the isotope's tabulated quadrupole moment Q (Stone, IAEA, INDC(NDS)-0833, 2021).", "Spin–orbit coupling is left out, which can move the gradients at and beside Ta. In our tests it moved some heavy elements' by next to nothing, and Bi's in Bi₂Se₃ by over half.", "The gradient at Ni is less sure than the known error says. In our repeats of gradients over 0.3 × 10²¹ V/m² that passed our other checks, our DFT code's and VASP's sizes differed by over a quarter at 17 of 48 sites of Ni and 12 of 44 of Ir, against 4% of all others."], "caution": "Some of these results are doubtful; see the notes after them.", "values": {"sites": {"Ta": {"Vzz_1e21_V_per_m2": 3.68, "asymmetry": 0.83, "isotope": "181Ta", "quadrupole_coupling_size_MHz": 282, "highest_NQR_line_MHz": 56.1}, "Ni": {"Vzz_1e21_V_per_m2": 3.63, "asymmetry": 0.7, "isotope": "61Ni", "quadrupole_coupling_size_MHz": 14.2, "highest_NQR_line_MHz": 7.67}, "B": {"Vzz_1e21_V_per_m2": 0.53, "asymmetry": 0.17, "Vzz_axis": "along b (towards a neighbouring B)", "isotope": "11B", "quadrupole_coupling_size_MHz": 0.523, "highest_NQR_line_MHz": 0.263}}}, "structure": {"cell": {"a": 3.246, "b": 4.663, "c": 7.263}, "sites": [["Ta", "4i", 0, 0, 0.2941], ["Ni", "2b", 0, 0.5, 0.5], ["B", "4g", 0, 0.3015, 0]], "relaxed_in": "r²SCAN", "starting_structure": "a calculated one from the Alexandria database"}, "ground_state": {"method": "r²SCAN", "program": "our DFT code", "energy_above_hull_meV_per_atom": 29, "magnetic_order": "none"}, "notes_on_the_results": {"notes": ["By Löwdin's projections, B's p orbital along the axis of Vzz holds 0.83 electrons, and the two across it 0.97 each on average. These counts move charge from anions to cations, so they compare only between sites with like neighbours, and to about 0.03 electron. In our tests an imbalance of under 0.2 electron followed the gradient poorly.", "At Ta and Ni, a coarser mesh of k-points may change the gradient by up to a quarter, or by 0.04 × 10²¹ V/m² where it is small.", "Where the asymmetry is near 1, Vzz's sign and axis say little."]}, "run_times": {"this_property": ["Our DFT code, r²SCAN single point with electric field gradients (5 atoms, 6,912 k-points): 11 s on 16 vCPUs (AMD EPYC).", "Our DFT code, r²SCAN single point with electric field gradients (5 atoms, 3,600 k-points): 11 s on 4 vCPUs (AMD EPYC).", "Our DFT code, r²SCAN single point (5 atoms, 1,600 k-points): 7 s on 4 vCPUs (AMD EPYC).", "Together these used 4.1 vCPU-minutes."]}}